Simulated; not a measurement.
{"series": "Guests making the same hops into vacancies of amorphous Mo₂C, in which only the guest changes", "guest": "Rh", "host": "amorphous Mo₂C", "what": "One Rh atom on a site of Mo, hopping into a vacancy of that site's element beside it. A real glass needn't diffuse by vacancies, which can close up, above all when it's warm.", "method": "Plane-wave PAW DFT in our DFT code, in neutral cells at the host's own lattice, with a Gaussian smearing of 0.1 eV and no vibrational terms. r²SCAN relaxed the atoms to about 0.025 eV/Å, and ran climbing-image elastic bands to 0.06, at the one k-point (¼, ¼, ¼) and without the program's default test that a top has only one unstable direction. Its energies are single points with a search for lower electronic states, on a shifted 2×2×2 mesh, with a smooth cutoff centred on 510 eV, and are extrapolated to no smearing. PBEsol and RPBE have the same structures, scaled to the host's volume in that functional, with no relaxation or search of their own, so a very low barrier can come out negative. They start from r²SCAN's state, or for a foreign guest from V to Ni afresh, with a moment on it.", "search": "The learned potential PET-MAD-S 1.6 tried 24 random vacancies, each with up to three of its nearest like atoms. 24 stayed open at both ends of a hop with a barrier, and each took its easiest such hop. r²SCAN ran 12 of them for the host's own atom, and these are among those that it confirmed. So they aren't a fair sample of all its sites, and probably favour that atom over a guest. A guest starts from that atom's band. The potential also relaxed three bowed paths for it, and r²SCAN ran the lowest that went another way, if that was about as low. Other neighbours' hops, and the vacancy's way back round the guest, weren't tried.", "definitions": "The substitution energy is that of exchanging a host atom for the guest, with both elements as reservoirs. It and the binding count from any lower state to which the host relaxed once its atom was put back (host_settled_by_eV). A vacancy's formation energy is against its own element too. The binding is positive where the guest makes the vacancy cheaper to form. The barrier is the path's top over its start. The activation over the host's own atom is the guest's barrier, less that atom's on the same hop and less the binding. An element's reference is its crystal, relaxed in each functional: face-centred cubic Rh; body-centred cubic Mo. A rate is (kT/h) exp(−barrier/kT), with that prefactor assumed, for a guest that is already at the start. It ignores the hop back, and so is no rate of diffusion. Neighbours lie within 0.45 Å of the sum of the two covalent radii. Charges and volumes are Bader's, and are null where the program warned of unstable basins at or beside the guest, and for Be, whose charges proved erratic. Moments are Hirshfeld's, and in a host that is otherwise no magnet a small one on the cell alone may be an artefact. atoms_near lists those within 3.6 Å of the guest, by their x, y and z from it in Å. band is at the one k-point, and gives each image's distance of the guest from its start in Å, and its energy in eV. Of the other bands, an unfinished one was usually stopped as too high, so its top is no saddle, and one to no well ends under 0.05 eV below its top. band's_warnings are the program's own codes. estimated_change_at_a_relaxed_volume_eV comes from the pressures and the bulk modulus, and isn't included in any value.", "lab_check": "This sort of host hasn't been checked. In metallic glasses, changes between guests in the main method's mean activation over the host's own atom missed those in measured activation energies of diffusion by 105% of their size.", "known_errors": "Sites differ, and one guest's barriers in one host scatter by a median 60% of their mean. A missed path leaves a barrier too high. Twice as many bowed paths from another seed moved 48 barriers by a mean of 0.000 eV (0.0% of their mean size). Going from the one k-point to the mesh moved 1309 barriers of voids and vacancies by a mean of 0.05 eV (5% of their mean size), and a 3×3×3 mesh then moved 16 voids' barriers by a mean of 0.02 eV (1% of their mean size). VASP's r²SCAN, on the same structures, differed from 23 barriers by a mean of 0.005 eV (0.5% of their mean size). The test of a top's order left 13 voids' barriers unchanged, 12 of them in metallic glasses. Three more, in trial cells of nitrides, gave no comparison, as the repeat found a lower start. No larger cell was tried.", "the_host": {"cells": "3 periodic cells with no surface, chosen from four or five for a low energy and no strong Bragg peak, though so small a cell can be partly ordered or demixed. Learned potentials quenched them from the melt (NEP89, under 1 GPa, at about 40 and 200 K/ps). The learned PET-MAD-S 1.6 annealed each briefly and kept whichever of 470 or more local disturbances, swaps of unlike atoms among them, lowered it, and r²SCAN relaxed it to about zero stress. Such a glass can still settle further, and a deposited film can be more porous, less pure or crystalline.", "atoms_in_a_cell": {"C": 36, "Mo": 72}, "in_r²SCAN_without_spin": {"density_g_cm3": 9.02, "one_cell's_rough_bulk_modulus_GPa": 280, "states_at_the_Fermi_level_per_eV_and_atom": 0.53, "mean_Bader_charges_e": {"C": -1.48, "Mo": 0.74}}}, "over_the_hops": {"on_Mo_sites": {"substitution_energy_eV": {"count": 4, "mean": {"r²SCAN": 0.09, "PBEsol": 0.11, "RPBE": 0.1}, "r²SCAN's_range": [-0.47, 0.86], "r²SCAN's_standard_error": 0.29, "methods'_agreement_beyond_0.05_eV": {"on_each_member's_sign": {"agree": 4, "disagree": 0}, "on_each_pair's_order": {"agree": 6, "disagree": 0}}}, "binding_to_the_vacancy_eV": {"count": 4, "mean": {"r²SCAN": 0.24, "PBEsol": 0.22, "RPBE": 0.24}, "r²SCAN's_range": [0.12, 0.37], "r²SCAN's_standard_error": 0.06, "methods'_agreement_beyond_0.05_eV": {"on_each_member's_sign": {"agree": 4, "disagree": 0}, "on_each_pair's_order": {"agree": 5, "disagree": 0, "too_close_to_tell": 1}}}, "barrier_eV": {"count": 4, "mean": {"r²SCAN": 0.65, "PBEsol": 0.68, "RPBE": 0.62}, "r²SCAN's_range": [0.15, 0.97], "r²SCAN's_standard_error": 0.18, "methods'_agreement_beyond_0.05_eV": {"on_each_member's_sign": {"agree": 4, "disagree": 0}, "on_each_pair's_order": {"agree": 5, "disagree": 1}}}, "activation_over_the_host's_own_atom_eV": {"count": 4, "mean": {"r²SCAN": -0.46, "PBEsol": -0.34, "RPBE": -0.44}, "r²SCAN's_range": [-1.1, 0.15], "r²SCAN's_standard_error": 0.28, "methods'_agreement_beyond_0.05_eV": {"on_each_member's_sign": {"agree": 4, "disagree": 0}, "on_each_pair's_order": {"agree": 6, "disagree": 0}}}}}, "hops": [{"hop": 1, "cell": 1, "between_sites_of": "Mo", "barrier_eV": {"r²SCAN": 0.64, "PBEsol": 0.64, "RPBE": 0.65}, "end_over_start_eV": {"r²SCAN": 0.5, "PBEsol": 0.48, "RPBE": 0.52}, "substitution_energy_eV": {"r²SCAN": -0.22, "PBEsol": -0.23, "RPBE": -0.21}, "binding_to_the_vacancy_eV": {"r²SCAN": 0.18, "PBEsol": 0.15, "RPBE": 0.16}, "activation_over_the_host's_own_atom_eV": {"r²SCAN": 0.15, "PBEsol": 0.25, "RPBE": 0.16}, "barrier_of_the_host's_own_atom_eV": {"r²SCAN": 0.32, "PBEsol": 0.25, "RPBE": 0.34}, "vacancy's_formation_energy_with_no_guest_eV": {"r²SCAN": 1.56, "PBEsol": 1.97, "RPBE": 1.5}, "log10_of_the_hop's_rate_per_s": {"100 °C": {"r²SCAN": 4.2, "PBEsol": 4.2, "RPBE": 4.1, "spread": 0.1}, "400 °C": {"r²SCAN": 8.3, "PBEsol": 8.3, "RPBE": 8.3, "spread": 0.0}}, "in_r²SCAN": {"with_no_vacancy": {"distance_from_the_site_Å": 0.3, "neighbours": {"C": {"count": 1, "shortest_Å": 2.2, "mean_Å": 2.2}, "Mo": {"count": 10, "shortest_Å": 2.53, "mean_Å": 2.8}}, "charge_e": -0.73, "volume_Å³": 16.6, "moment_μB": 0.0}, "at_the_start": {"neighbours": {"C": {"count": 1, "shortest_Å": 2.04, "mean_Å": 2.04}, "Mo": {"count": 9, "shortest_Å": 2.55, "mean_Å": 2.85}}, "charge_e": -0.55, "volume_Å³": 18.2, "moment_μB": 0.0, "atoms_near": "C 0.62 0.91 1.71; Mo 1.84 -1.77 -0.05; Mo -0.22 1.71 -2.03; Mo 1.76 2.10 -0.02; Mo -1.75 -0.61 -2.06; Mo 0.32 -1.31 2.43; Mo 1.61 -0.35 -2.30; Mo -0.92 -2.71 0.26; C -2.52 -1.51 -0.37; Mo 2.55 0.22 1.95; Mo -2.63 -0.78 1.69; C -1.72 2.71 -0.92"}, "at_the_top": {"neighbours": {"C": {"count": 2, "shortest_Å": 1.97, "mean_Å": 2.19}, "Mo": {"count": 8, "shortest_Å": 2.66, "mean_Å": 3.0}}, "charge_e": -0.16, "volume_Å³": 17.8, "moment_μB": 0.0, "atoms_near": "C 1.36 0.25 1.41; C -1.03 1.91 -1.06; Mo 0.47 1.03 -2.40; Mo -2.01 -1.34 1.41; C -1.82 -2.03 -0.69; Mo 2.40 1.44 -0.34; Mo -1.06 -1.25 -2.45; Mo 0.93 -1.88 2.10; Mo -0.25 -3.25 -0.05; Mo 0.17 3.26 -0.16; Mo 2.38 -2.27 -0.38; Mo -2.52 1.09 -2.11; Mo 1.60 2.36 1.97; C -0.87 -1.13 3.20; Mo 0.45 0.54 3.44; Mo 2.28 -0.92 -2.62"}, "moving_most_across_the_top": "the guest", "at_the_end": {"neighbours": {"C": {"count": 2, "shortest_Å": 1.96, "mean_Å": 2.06}, "Mo": {"count": 9, "shortest_Å": 2.74, "mean_Å": 3.05}}, "charge_e": -0.07, "volume_Å³": 17.5, "moment_μB": 0.0}, "jump_Å": 1.59, "neighbours_left_behind": 4, "other_atoms_that_moved_over_1_Å": [], "band": [[0.0, 0.0], [0.1, 0.09], [0.3, 0.14], [0.6, 0.41], [0.9, 0.66], [1.3, 0.53], [1.6, 0.49]], "moved_with_spin": false, "rise_in_the_cell's_pressure_from_start_to_top_GPa": -0.62, "estimated_change_at_a_relaxed_volume_eV": {"barrier": -0.03}}}, {"hop": 2, "cell": 1, "between_sites_of": "Mo", "barrier_eV": {"r²SCAN": 0.84, "PBEsol": 1.0, "RPBE": 0.82}, "end_over_start_eV": {"r²SCAN": 0.11, "PBEsol": 0.11, "RPBE": 0.13}, "substitution_energy_eV": {"r²SCAN": 0.86, "PBEsol": 0.94, "RPBE": 0.87}, "binding_to_the_vacancy_eV": {"r²SCAN": 0.37, "PBEsol": 0.41, "RPBE": 0.34}, "activation_over_the_host's_own_atom_eV": {"r²SCAN": -1.1, "PBEsol": -0.97, "RPBE": -1.08}, "barrier_of_the_host's_own_atom_eV": {"r²SCAN": 1.57, "PBEsol": 1.57, "RPBE": 1.57}, "vacancy's_formation_energy_with_no_guest_eV": {"r²SCAN": 2.3, "PBEsol": 2.8, "RPBE": 2.22}, "log10_of_the_hop's_rate_per_s": {"100 °C": {"r²SCAN": 1.5, "PBEsol": -0.6, "RPBE": 1.8, "spread": 2.4}, "400 °C": {"r²SCAN": 6.9, "PBEsol": 5.6, "RPBE": 7.0, "spread": 1.4}}, "in_r²SCAN": {"with_no_vacancy": {"distance_from_the_site_Å": 0.2, "neighbours": {"C": {"count": 3, "shortest_Å": 2.07, "mean_Å": 2.15}, "Mo": {"count": 10, "shortest_Å": 2.73, "mean_Å": 2.88}}, "charge_e": -0.16, "volume_Å³": 14.7, "moment_μB": 0.0}, "at_the_start": {"neighbours": {"C": {"count": 3, "shortest_Å": 2.11, "mean_Å": 2.16}, "Mo": {"count": 9, "shortest_Å": 2.72, "mean_Å": 2.9}}, "charge_e": -0.12, "volume_Å³": 16.2, "moment_μB": 0.0, "atoms_near": "C 1.77 -0.47 1.04; C -1.07 -0.23 1.82; C -1.26 1.65 -0.87; Mo -1.29 2.01 1.30; Mo -1.99 -0.14 -1.94; Mo 1.32 2.48 0.30; Mo -0.78 -2.56 -1.03; Mo -2.84 -0.26 0.63; Mo 2.89 0.30 -0.57; Mo 1.77 -2.40 -0.10; Mo 0.63 0.97 2.75; Mo 0.62 -1.69 2.43; C -0.43 -1.38 -2.79; C 0.04 -3.27 0.96; Mo 1.70 -1.50 -2.65; C 2.43 2.16 -1.39; Mo -1.87 -2.49 1.73"}, "at_the_top": {"neighbours": {"C": {"count": 2, "shortest_Å": 1.99, "mean_Å": 2.04}, "Mo": {"count": 8, "shortest_Å": 2.66, "mean_Å": 2.98}}, "charge_e": 0.0, "volume_Å³": 17.5, "moment_μB": 0.0, "atoms_near": "C -1.45 1.32 0.32; C -0.52 -1.65 -1.18; Mo -2.44 -0.86 -0.63; Mo 1.61 -1.93 -1.32; C 2.40 1.63 -0.02; Mo 1.34 1.98 1.67; Mo -1.12 1.23 2.41; Mo 2.83 -0.27 0.78; Mo -0.79 -3.01 0.43; C 1.77 -1.05 2.42; Mo -2.07 1.68 -1.74; Mo -0.66 -0.78 -3.05; C -0.47 1.27 -3.00; C -1.02 -0.86 3.20; Mo -2.77 -0.80 1.99"}, "moving_most_across_the_top": "the guest", "at_the_end": {"neighbours": {"C": {"count": 3, "shortest_Å": 2.12, "mean_Å": 2.16}, "Mo": {"count": 11, "shortest_Å": 2.86, "mean_Å": 2.99}}, "charge_e": -0.07, "volume_Å³": 16.1, "moment_μB": 0.0}, "jump_Å": 2.83, "neighbours_left_behind": 8, "other_atoms_that_moved_over_1_Å": [], "band": [[0.0, 0.0], [0.2, 0.15], [0.7, 0.42], [1.4, 0.93], [1.9, 0.68], [2.4, 0.31], [2.7, 0.19], [2.8, 0.12]], "moved_with_spin": false, "rise_in_the_cell's_pressure_from_start_to_top_GPa": 0.37, "estimated_change_at_a_relaxed_volume_eV": {"barrier": 0.0}}}, {"hop": 3, "cell": 2, "between_sites_of": "Mo", "barrier_eV": {"r²SCAN": 0.97, "PBEsol": 0.9, "RPBE": 0.87}, "end_over_start_eV": {"r²SCAN": -0.19, "PBEsol": -0.27, "RPBE": -0.18}, "substitution_energy_eV": {"r²SCAN": -0.47, "PBEsol": -0.47, "RPBE": -0.45}, "binding_to_the_vacancy_eV": {"r²SCAN": 0.31, "PBEsol": 0.27, "RPBE": 0.29}, "activation_over_the_host's_own_atom_eV": {"r²SCAN": -0.19, "PBEsol": -0.05, "RPBE": -0.2}, "barrier_of_the_host's_own_atom_eV": {"r²SCAN": 0.85, "PBEsol": 0.68, "RPBE": 0.78}, "vacancy's_formation_energy_with_no_guest_eV": {"r²SCAN": 2.46, "PBEsol": 2.88, "RPBE": 2.36}, "log10_of_the_hop's_rate_per_s": {"100 °C": {"r²SCAN": -0.2, "PBEsol": 0.7, "RPBE": 1.1, "spread": 1.3}, "400 °C": {"r²SCAN": 5.9, "PBEsol": 6.4, "RPBE": 6.6, "spread": 0.7}}, "in_r²SCAN": {"with_no_vacancy": {"distance_from_the_site_Å": 0.2, "neighbours": {"C": {"count": 2, "shortest_Å": 2.18, "mean_Å": 2.24}, "Mo": {"count": 10, "shortest_Å": 2.51, "mean_Å": 2.82}}, "charge_e": -0.57, "volume_Å³": 16.2, "moment_μB": 0.0}, "at_the_start": {"neighbours": {"C": {"count": 2, "shortest_Å": 2.19, "mean_Å": 2.24}, "Mo": {"count": 9, "shortest_Å": 2.5, "mean_Å": 2.83}}, "charge_e": -0.48, "volume_Å³": 18.0, "moment_μB": 0.0, "atoms_near": "C 2.18 0.20 -0.04; C -0.34 -0.02 2.26; Mo -2.45 -0.21 0.42; Mo 1.66 -0.73 1.96; Mo 0.04 2.33 -1.50; Mo 1.66 1.96 1.15; Mo 1.96 -1.99 -0.39; Mo -1.02 -2.11 1.69; Mo 1.85 -0.13 -2.27; Mo -0.92 2.10 1.94; Mo -1.82 0.26 -2.44; C 0.14 0.96 -3.08; C 0.16 3.28 0.49; C -3.01 -1.05 -1.30"}, "at_the_top": {"neighbours": {"C": {"count": 1, "shortest_Å": 2.49, "mean_Å": 2.49}, "Mo": {"count": 8, "shortest_Å": 2.51, "mean_Å": 2.87}}, "charge_e": -0.4, "volume_Å³": 18.5, "moment_μB": 0.0, "atoms_near": "C 2.20 1.08 0.43; Mo -2.15 0.75 1.05; Mo 2.29 -1.14 0.16; Mo -0.97 -1.23 2.36; Mo 1.54 0.24 2.38; C -2.75 -0.07 -0.74; Mo 2.05 0.77 -1.84; Mo -1.78 1.30 -1.95; C -0.39 0.90 2.88; Mo 0.10 -3.04 0.21; C 0.25 1.87 -2.49; Mo 0.12 3.21 -0.93; C -0.37 -2.80 -1.82; C -1.49 -0.44 -3.10; Mo 1.45 -2.06 -2.41"}, "moving_most_across_the_top": "the guest", "at_the_end": {"neighbours": {"C": {"count": 3, "shortest_Å": 2.09, "mean_Å": 2.13}, "Mo": {"count": 11, "shortest_Å": 2.75, "mean_Å": 3.05}}, "charge_e": -0.11, "volume_Å³": 17.3, "moment_μB": 0.0}, "jump_Å": 2.68, "neighbours_left_behind": 7, "other_atoms_that_moved_over_1_Å": [], "band": [[0.0, 0.0], [0.0, 0.03], [0.2, 0.15], [0.6, 0.54], [1.1, 0.89], [1.6, 0.57], [2.2, 0.3], [2.6, -0.06], [2.7, -0.16]], "moved_with_spin": false, "rise_in_the_cell's_pressure_from_start_to_top_GPa": -0.49, "estimated_change_at_a_relaxed_volume_eV": {"barrier": -0.02}}}, {"hop": 4, "cell": 3, "between_sites_of": "Mo", "barrier_eV": {"r²SCAN": 0.15, "PBEsol": 0.18, "RPBE": 0.15}, "end_over_start_eV": {"r²SCAN": -0.34, "PBEsol": -0.43, "RPBE": -0.29}, "substitution_energy_eV": {"r²SCAN": 0.21, "PBEsol": 0.19, "RPBE": 0.2}, "binding_to_the_vacancy_eV": {"r²SCAN": 0.12, "PBEsol": 0.07, "RPBE": 0.17}, "activation_over_the_host's_own_atom_eV": {"r²SCAN": -0.72, "PBEsol": -0.6, "RPBE": -0.63}, "barrier_of_the_host's_own_atom_eV": {"r²SCAN": 0.75, "PBEsol": 0.71, "RPBE": 0.61}, "vacancy's_formation_energy_with_no_guest_eV": {"r²SCAN": 1.33, "PBEsol": 1.71, "RPBE": 1.27}, "log10_of_the_hop's_rate_per_s": {"100 °C": {"r²SCAN": 10.8, "PBEsol": 10.5, "RPBE": 10.9, "spread": 0.4}, "400 °C": {"r²SCAN": 12.0, "PBEsol": 11.8, "RPBE": 12.1, "spread": 0.3}}, "in_r²SCAN": {"with_no_vacancy": {"distance_from_the_site_Å": 0.3, "neighbours": {"C": {"count": 1, "shortest_Å": 2.27, "mean_Å": 2.27}, "Mo": {"count": 10, "shortest_Å": 2.53, "mean_Å": 2.78}}, "charge_e": -0.62, "volume_Å³": 15.7, "moment_μB": 0.0}, "at_the_start": {"neighbours": {"C": {"count": 2, "shortest_Å": 1.99, "mean_Å": 2.01}, "Mo": {"count": 7, "shortest_Å": 2.62, "mean_Å": 2.81}}, "charge_e": -0.27, "volume_Å³": 17.0, "moment_μB": 0.0, "atoms_near": "C 1.10 1.61 -0.38; C -1.10 -0.02 1.72; Mo 1.12 -2.37 -0.02; Mo -0.69 1.74 -1.87; Mo -2.64 -0.16 0.22; Mo 2.61 0.00 -0.76; Mo -1.08 2.06 1.72; Mo -1.07 -2.07 1.78; C 1.98 -1.59 -1.87; Mo -1.55 -0.67 -2.74; Mo 2.46 2.18 1.12; Mo -1.79 -2.83 -1.03"}, "at_the_top": {"neighbours": {"C": {"count": 2, "shortest_Å": 1.98, "mean_Å": 1.99}, "Mo": {"count": 8, "shortest_Å": 2.55, "mean_Å": 2.88}}, "charge_e": -0.27, "volume_Å³": 17.8, "moment_μB": 0.0, "atoms_near": "C -1.51 -0.07 1.29; C 0.84 1.56 -0.90; Mo 0.70 -2.38 -0.57; Mo 2.36 -0.04 -1.34; Mo -1.45 2.04 1.25; Mo -2.84 -0.21 -0.32; Mo -1.40 -2.15 1.29; Mo -0.89 1.59 -2.28; Mo 2.17 2.11 0.61; Mo -0.52 0.15 3.23; C 1.64 -1.63 -2.40"}, "moving_most_across_the_top": "the guest", "at_the_end": {"neighbours": {"C": {"count": 2, "shortest_Å": 2.04, "mean_Å": 2.16}, "Mo": {"count": 9, "shortest_Å": 2.65, "mean_Å": 2.87}}, "charge_e": -0.34, "volume_Å³": 16.4, "moment_μB": 0.0}, "jump_Å": 1.78, "neighbours_left_behind": 3, "other_atoms_that_moved_over_1_Å": [], "band": [[0.0, 0.0], [0.2, 0.04], [0.6, 0.12], [1.0, -0.07], [1.3, -0.28], [1.5, -0.34], [1.8, -0.35]], "moved_with_spin": false, "rise_in_the_cell's_pressure_from_start_to_top_GPa": 0.14, "estimated_change_at_a_relaxed_volume_eV": {"barrier": 0.0}}}], "run_times": ["r²SCAN relaxations and elastic bands in our DFT code, for a hop into a vacancy, 8 runs (107 atoms): 24 to 34 s each on one H200.", "searches for lower electronic states, and single points in r²SCAN, PBEsol and RPBE, in our DFT code, 13 runs (107 to 108 atoms): 27 to 96 s each on one H200.", "a search for paths on the learned potential PET-MAD-S 1.6, 4 runs (107 atoms): 545 to 751 s each on 4 vCPUs (AMD EPYC).", "r²SCAN relaxations in our DFT code, of a guest on the host's site, 4 runs (108 atoms): 160 to 263 s each on 8 vCPUs (AMD EPYC, Intel Xeon).", "r²SCAN relaxation of an element's crystal in our DFT code, 2 runs (1 atoms): 9 s each on 8 vCPUs (AMD EPYC).", "PBEsol relaxation of an element's crystal in our DFT code, 2 runs (1 atoms): 7 s each on 8 vCPUs (AMD EPYC).", "RPBE relaxation of an element's crystal in our DFT code, 2 runs (1 atoms): 6 to 9 s each on 8 vCPUs (AMD EPYC).", "searches for lower electronic states, and single points in r²SCAN, PBEsol and RPBE, in our DFT code, 2 runs (108 atoms): 29 to 34 s each on one H100."]}